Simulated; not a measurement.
{"material": "amorphous AlN", "defect": "interstitial K", "method": "These results are calculated by density functional theory, in the hybrid HSE06 unless a key names another functional. The film is modelled by 6 periodic cells, with no surface, which were chosen from 12 for a low energy and a wide gap. First the learned potential PET-MAD-S 1.6 quenched them from the melt at about 100 K/ps, with springs to keep hot anions from pairing. r²SCAN then aged each by keeping whichever of over 100 local disturbances lowered it, and r²SCAN+rVV10 relaxed it to zero stress. Plain r²SCAN then relaxed its atoms once more. Each site is a random hollow of a cell. The film only relaxes about the defect, and isn't melted or annealed with it, so an impurity that was there during growth may be bonded otherwise. The search can move the defect by a bond or more, and to another place at each charge. Our plane-wave PAW DFT code relaxed each charge at fixed volume and spin, first in r²SCAN (500 eV) from distorted starts and from the neighbouring charges' structures, and then in HSE06 (450 eV) from the best of those, at the k-point (¼, ¼, ¼), with Γ too for the band edges. Spin–orbit coupling and zero-point motion are left out. Charged cells have Kumagai and Oba's correction, and vertical levels that of Gake et al., both in our own code, with the film's dielectric constants from perturbation theory in r²SCAN, at Γ in one to three of its cells.", "known_error": "In our tests, mostly on vacancies, H and main-group guests in oxides and nitrides, a site's thermodynamic level in HSE06 moved by 0.05 eV in VASP at the same structures (root mean square), by 0.2 in a cell four times as large, and by 0.2 with 60% more starts, which moved a mean of six sites by 0.1. Most hardly moved, and a few by 1 eV or more. Those starts moved HSE06's vertical levels by 0.4 eV, and formation energies in both HSE06 and r²SCAN by 0.2, apart from two sites in Si₃N₄. Where we compared them, HSE06's gaps of such cells lay from about 1.5 eV under measured ones (SiO₂ and AlN) to about 1 over (Nb₂O₅), so whether a level near an edge is in a real film's gap isn't settled.", "check_against_measurements": "We found no measured level of an identified defect in an amorphous nitride. In HSE06, eleven vertical levels in amorphous oxides were 0.9 eV from measured absorption, photoemission and detrapping energies (root mean square), which misses our bar of 0.6, though an absorption also has the attraction that these leave out. The error in a change was 1.2 eV, against 2.1 for predicting none. HSE06's thermodynamic levels in two silicate glasses failed against redox potentials in melts: under 80% of pairs were in order, and changes were worse than predicting none. A melt compensates each charge and these cells don't, and the errors follow the defect's charge, by about 1 eV for each unit.", "definitions": "A level is the Fermi level at which two relaxed charges are equal in energy, whatever barrier lies between them. A vertical level keeps the atoms of its first charge, and has no attraction between electron and hole. Each method's edges are its own highest filled and lowest empty levels of the same cell with nothing added. They can be tail states, and they and the film's own traps can lie on the miscoordinated atoms that a fast quench leaves. U is the level at which a charge gains an electron less that at which it loses one. It is given only at sites where every carrier is on or beside the defect, and the spin on the K changes in both steps with no bond between anions made or broken, so its mean needn't be the difference of the mean levels. A carrier counts as spread if under about half of it lies in a sphere of 15 atoms' volume. So small a cell can't hold a shallow, hydrogen-like state. A state with no unpaired electron is spin-restricted. Each method has its own state of each charge, which is the lowest that it found, except that one with a spread carrier has to be 0.7 eV lower to count, and one with a carrier trapped elsewhere 0.5 eV. Charges that weren't tried can be lower, as the film itself can trap further carriers. A bond is any contact within 0.45 Å of the covalent radii's sum that no third atom bridges at over 80°. Formation energies have the Fermi level at the method's own valence edge, and exchange atoms with bcc K. They leave out what the glass itself gained, where undoing the defect shows a gain. If the K held all the change, its formal valence would be the charge. An atom's spin or share is that in its Voronoi cell.", "charges_tried": ["+1", "0"], "site": "1 of 6", "place_angstrom": [10.12, 2.21, 8.84], "the_host_cells_atoms_by_number_of_bonds_in_r2scan": {"Al": {"3": 3, "4": 49, "5": 2}, "N": {"3": 2, "4": 51, "5": 1}}, "structure_before_relaxing_made_from_the_r2scan_host": {"lattice_angstrom": [[10.972, -0.127, -0.09], [-0.129, 10.337, -0.141], [-0.092, -0.14, 10.443]], "positions_angstrom": {"Al1": [5.47, 5.63, 4.34], "Al2": [7.01, 1.34, 4.86], "Al3": [6.74, 2.03, 1.72], "Al4": [10.19, 6.32, 4.29], "Al5": [3.84, 8.6, 9.27], "Al6": [10.75, 4.83, 9.37], "Al7": [0.8, 8.57, 9.4], "Al8": [9.38, 4.44, 1.67], "Al9": [1.65, 6.93, 5.14], "Al10": [2.84, 5.23, 2.66], "Al11": [7.05, 6.81, 0.55], "Al12": [7.99, 4.62, 7.83], "Al13": [0.64, 9.15, 3.95], "Al14": [5.4, 4.92, 1.94], "Al15": [9.89, 7.21, 7.39], "Al16": [7.62, 1.52, 7.86], "Al17": [5.3, 0.27, 7.46], "Al18": [8.82, 9.22, 3.79], "Al19": [3.38, 9.88, 4.87], "Al20": [5.1, 5.78, 8.97], "Al21": [0.51, 3.76, 3.93], "Al22": [2.85, 6.71, 0.05], "Al23": [0.71, 2.56, 0.64], "Al24": [5.67, 0.58, 10.02], "Al25": [2.01, 1.23, 3.03], "Al26": [10.78, 9.93, 0.9], "Al27": [3.81, 2.55, 0.87], "Al28": [4.61, 7.52, 6.63], "Al29": [10.83, 4.55, 6.49], "Al30": [7.0, 8.49, 8.48], "Al31": [8.34, 4.03, 4.35], "Al32": [1.98, 2.13, 6.27], "Al33": [9.34, 7.15, -0.18], "Al34": [4.79, 7.89, 2.25], "Al35": [5.08, 0.34, 2.57], "Al36": [6.36, 3.67, 9.68], "Al37": [7.57, 9.3, 1.2], "Al38": [2.52, 3.76, 8.76], "Al39": [2.58, 9.75, 1.14], "Al40": [0.64, 7.19, 1.79], "Al41": [4.37, 2.76, 3.86], "Al42": [7.81, 6.54, 2.83], "Al43": [3.14, 4.66, 5.68], "Al44": [10.6, 0.41, 8.47], "Al45": [9.1, 2.41, 10.29], "Al46": [0.74, 9.64, 6.51], "Al47": [8.67, 9.6, 6.28], "Al48": [2.26, 6.15, 7.94], "Al49": [7.73, 6.75, 5.73], "Al50": [2.4, 0.83, 9.16], "Al51": [5.85, 8.85, 4.79], "Al52": [9.99, 1.54, 5.62], "Al53": [9.47, 1.6, 2.7], "Al54": [5.18, 3.38, 6.76], "N55": [8.71, 6.1, 1.23], "N56": [3.77, 8.3, 0.71], "N57": [3.51, 0.99, 1.84], "N58": [4.13, 0.13, 9.01], "N59": [1.88, 8.89, 5.3], "N60": [8.19, 7.98, 7.05], "N61": [5.94, 7.04, 5.39], "N62": [6.19, 1.79, 6.59], "N63": [10.28, 0.98, 10.23], "N64": [6.8, 0.02, 8.61], "N65": [6.06, 4.54, 7.99], "N66": [1.33, 0.89, 7.56], "N67": [0.32, 3.02, 5.7], "N68": [9.24, 0.91, 7.22], "N69": [8.5, 4.9, 6.07], "N70": [7.76, 8.08, 10.09], "N71": [6.0, 5.39, 0.2], "N72": [1.4, 10.07, 10.19], "N73": [8.68, 7.36, 4.2], "N74": [1.93, 4.93, 4.28], "N75": [0.96, 4.72, 8.14], "N76": [0.52, 7.38, 3.55], "N77": [1.17, 9.91, 2.4], "N78": [2.24, 7.64, 8.94], "N79": [10.5, 3.85, 0.26], "N80": [7.4, 9.87, 4.85], "N81": [2.93, 1.44, 4.68], "N82": [0.0, 6.48, 6.11], "N83": [4.41, 6.22, 2.89], "N84": [2.27, 2.5, 10.09], "N85": [6.92, 4.95, 3.31], "N86": [10.84, 8.04, 0.34], "N87": [8.68, 2.14, 4.41], "N88": [3.38, 5.31, 9.24], "N89": [8.44, 2.71, 1.56], "N90": [4.63, 9.35, 6.15], "N91": [3.94, 3.73, 2.26], "N92": [9.92, 4.64, 3.47], "N93": [5.26, 7.59, 8.43], "N94": [9.4, 5.9, 8.72], "N95": [4.79, 4.11, 5.09], "N96": [5.9, 1.79, 3.42], "N97": [3.23, 3.27, 7.09], "N98": [8.01, 3.02, 8.94], "N99": [3.1, 6.41, 6.32], "N100": [10.26, 9.9, 5.0], "N101": [9.12, 10.03, 2.12], "N102": [0.51, 2.34, 2.6], "N103": [4.54, 9.26, 3.49], "N104": [6.39, 0.22, 1.23], "N105": [1.79, 5.93, 1.28], "N106": [6.67, 7.82, 2.07], "N107": [5.6, 2.51, 0.18], "N108": [10.71, 8.84, 7.85], "K109": [10.12, 2.21, 8.84]}}, "gap_in_hse06_ev": 3.72, "gap_in_r2scan_ev": 2.96, "levels": [{"charges": "+1/0", "above_valence_edge_in_hse06_ev": 3.36, "below_conduction_edge_in_hse06_ev": 0.36, "above_valence_edge_in_r2scan_ev": 2.69, "notes_on_hse06": ["Here the spin changes on the atoms beside the K, and hardly on the K itself."]}], "vertical_levels": [{"from_charge": "0", "to_charge": "+1", "above_valence_edge_in_hse06_ev": 1.99, "below_conduction_edge_in_hse06_ev": 1.73}], "states_in_hse06": [{"charge": "+1", "unpaired_electrons": 0, "lowest_of_the_charges_tried_at_fermi_levels": "below 3.36 eV", "formation_energy_in_r2scan_ev": 0.8, "correction_included_in_hse06_ev": 0.38, "bonds_of_the_added_K": "N at 2.44, N at 2.54, N at 2.64, N at 2.69, N at 2.69, N at 2.72, N at 2.73, N at 3.15 Å", "unpaired_electrons_tried_in_either_method": [0], "starts": {"HSE06": 1, "r²SCAN": 8}, "largest_force_ev_per_angstrom": 0.008, "relaxed_positions_of_atoms_that_moved_over_0.15_angstrom": {"Al6": [11.09, 5.06, 9.72], "Al29": [10.89, 4.69, 6.47], "Al44": [10.55, 0.18, 8.55], "N75": [1.03, 4.86, 8.19], "N94": [9.53, 5.88, 8.79], "N105": [1.64, 5.9, 1.07], "K109": [10.62, 2.73, 8.22]}}, {"charge": "0", "unpaired_electrons": 1, "carriers": "on or beside the defect", "lowest_of_the_charges_tried_at_fermi_levels": "above 3.36 eV", "formation_energy_in_r2scan_ev": 3.49, "bonds_of_the_added_K": "N at 2.46, N at 2.58, N at 2.62, N at 2.67, N at 2.67, N at 2.70, N at 2.84, N at 3.00 Å", "atoms_with_most_spin": [{"atom": "Al29", "spin": 0.32, "from_the_added_atom_angstrom": 2.6, "bonds": "N at 1.85, N at 1.95, N at 2.04 Å"}, {"atom": "Al12", "spin": 0.17, "from_the_added_atom_angstrom": 3.3, "bonds": "N at 1.86, N at 2.01, N at 2.05, N at 2.27 Å"}, {"atom": "N69", "spin": 0.12, "from_the_added_atom_angstrom": 4.2, "bonds": "Al at 1.86, Al at 1.86, Al at 1.87 Å"}, {"atom": "K109", "spin": 0.1}], "unpaired_electrons_tried_in_either_method": [1], "starts": {"HSE06": 1, "r²SCAN": 11}, "largest_force_ev_per_angstrom": 0.033, "relaxed_positions_of_atoms_that_moved_over_0.15_angstrom": {"Al6": [11.06, 5.05, 9.69], "Al12": [8.16, 4.53, 7.74], "Al44": [10.54, 0.14, 8.57], "N69": [8.21, 5.03, 5.95], "N75": [1.1, 4.83, 8.25], "N94": [9.58, 5.93, 8.81], "N105": [1.65, 5.9, 1.1], "K109": [10.77, 2.62, 8.29]}}]}